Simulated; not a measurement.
{"series": "ZrO2 with 2n Ga on cation sites and n anion vacancies, in a cell of 32 formula units, as a (111) film at 0% strain", "what_changes": "the number n", "about": "These values are gathered from the members' own records, and the series may have further members that aren't given here. A pair of members is compared in the methods that have both. The methods disagree on it if two put it in opposite orders, each by more than any stated margin, and it's otherwise too close to tell if one is within that margin. Signs are counted likewise. A percentage is null where the mean size is within the margin. Agreement between methods doesn't show that they're right.", "quantities": [{"quantity": "the monoclinic (P2₁/c) phase's energy over that of the polar phase in the film's named orientation, in meV per formula unit", "methods_and_checks": ["DFT, from structures that the learned potential PET-MAD proposed. Each semilocal functional has its own relaxations, and any other method is a single point on those of r²SCAN+rVV10. A film is a bulk cell, strained from its own composition's stress-free polar phase. This phase takes its lowest orientation on that plane in r²SCAN+rVV10, while the polar one that it's set against isn't turned. The other methods mostly keep that orientation, which needn't be their lowest. The nearest checks against measurements follow, for r²SCAN+rVV10. The tetragonal phase's energy over the monoclinic's at 0 K, against the heats of that change in hot HfO2 and ZrO2: 28% too high on 2 values (mark 30%); the change is 98% off. This missed our marks. Whether the dopants with which one lab found a high remanent polarisation (Y, La, Sr, Ba, Nd, Sm and Er) favour polar over monoclinic HfO2, at 6.25%, more than those with a low one (Al, Ga, In, Mg, Co and Ni): 42 of 42 pairs go the right way. This met our marks. The order within either group wasn't tested. Which way HfO2's phases move with more Y, Sr, Ba, Mg or Ce, against experiment: 5 of 6 go the right way. This met our marks. The wrong one is Mg's."], "members": [{"member": "n = 0 (Zr32O64)", "note": "Its own record lists a doubt. The cell that is listed as the monoclinic phase is strongly distorted, and lies 37% of the way to the tetragonal phase.", "r²SCAN": 27.6, "PBEsol": 36.7, "LDA": 58.0, "HSE06": 16.1}, {"member": "n = 1 (Zr30Ga2O63)", "note": "Its own record lists a doubt. The cell that is listed as the monoclinic phase is strongly distorted, and lies 26% of the way to the polar phase.", "r²SCAN": 63.6, "PBEsol": 56.5, "LDA": 60.8, "HSE06": 69.7}, {"member": "n = 2 (Zr28Ga4O62)", "note": "Its own record lists a doubt. The cell that is listed as the polar phase is strongly distorted, and lies 30% of the way to the tetragonal phase. The cell that is listed as the monoclinic phase is strongly distorted, and lies 27% of the way to the tetragonal phase.", "r²SCAN": 16.9, "PBEsol": 24.0, "LDA": 43.0, "HSE06": 3.7}]}, {"quantity": "the tetragonal (P4₂/nmc) phase's energy over that of the polar phase in the film's named orientation, in meV per formula unit", "methods_and_checks": ["DFT, from structures that the learned potential PET-MAD proposed. Each semilocal functional has its own relaxations, and any other method is a single point on those of r²SCAN+rVV10. A film is a bulk cell, strained from its own composition's stress-free polar phase. This phase takes its lowest orientation on that plane in r²SCAN+rVV10, while the polar one that it's set against isn't turned. The other methods mostly keep that orientation, which needn't be their lowest. The nearest checks against measurements follow, for r²SCAN+rVV10. The tetragonal phase's energy over the monoclinic's at 0 K, against the heats of that change in hot HfO2 and ZrO2: 28% too high on 2 values (mark 30%); the change is 98% off. This missed our marks. Whether the dopants with which one lab found a high remanent polarisation (Y, La, Sr, Ba, Nd, Sm and Er) favour polar over monoclinic HfO2, at 6.25%, more than those with a low one (Al, Ga, In, Mg, Co and Ni): 42 of 42 pairs go the right way. This met our marks. The order within either group wasn't tested. Which way HfO2's phases move with more Y, Sr, Ba, Mg or Ce, against experiment: 5 of 6 go the right way. This met our marks. The wrong one is Mg's."], "members": [{"member": "n = 0 (Zr32O64)", "r²SCAN+rVV10": 27.8, "r²SCAN": 31.0, "PBEsol": 27.1, "LDA": 12.6}, {"member": "n = 1 (Zr30Ga2O63)", "r²SCAN": 1.2, "PBEsol": -1.9, "LDA": -16.2, "HSE06": 3.5}, {"member": "n = 2 (Zr28Ga4O62)", "note": "Its own record lists a doubt. The cell that is listed as the polar phase is strongly distorted, and lies 30% of the way to the tetragonal phase. The cell that is listed as tetragonal is so only on average. It has distorted with the cell's own period, and only 48% of the Hf and Zr that could have eight bonds keep them. An undistorted tetragonal phase would lie higher.", "r²SCAN": -27.1, "PBEsol": -29.5, "LDA": -41.0, "HSE06": -25.5}]}, {"quantity": "the best-oriented polar phase's energy over that of the polar phase in the film's named orientation, in meV per formula unit", "methods_and_checks": ["DFT, from structures that the learned potential PET-MAD proposed. Each semilocal functional has its own relaxations, and any other method is a single point on those of r²SCAN+rVV10. A film is a bulk cell, strained from its own composition's stress-free polar phase. This phase takes its lowest orientation on that plane in r²SCAN+rVV10, while the polar one that it's set against isn't turned. The other methods mostly keep that orientation, which needn't be their lowest. The nearest checks against measurements follow, for r²SCAN+rVV10. The tetragonal phase's energy over the monoclinic's at 0 K, against the heats of that change in hot HfO2 and ZrO2: 28% too high on 2 values (mark 30%); the change is 98% off. This missed our marks. Whether the dopants with which one lab found a high remanent polarisation (Y, La, Sr, Ba, Nd, Sm and Er) favour polar over monoclinic HfO2, at 6.25%, more than those with a low one (Al, Ga, In, Mg, Co and Ni): 42 of 42 pairs go the right way. This met our marks. The order within either group wasn't tested. Which way HfO2's phases move with more Y, Sr, Ba, Mg or Ce, against experiment: 5 of 6 go the right way. This met our marks. The wrong one is Mg's."], "members": [{"member": "n = 0 (Zr32O64)", "r²SCAN+rVV10": 0.0, "r²SCAN": 0.0, "PBEsol": 0.0, "LDA": 0.0, "HSE06": 0.0}, {"member": "n = 1 (Zr30Ga2O63)", "r²SCAN+rVV10": 0.0, "r²SCAN": 0.0, "PBEsol": 0.0, "LDA": 0.0, "HSE06": 0.0}, {"member": "n = 2 (Zr28Ga4O62)", "note": "Its own record lists a doubt. The cell that is listed as the polar phase is strongly distorted, and lies 30% of the way to the tetragonal phase. The cell that is listed as the best-oriented polar phase is strongly distorted, and lies 30% of the way to the tetragonal phase.", "r²SCAN": -2.0, "PBEsol": -1.7, "LDA": -1.4, "HSE06": -2.0}]}, {"quantity": "the polar phase's gap, in eV", "methods_and_checks": ["DFT, from structures that the learned potential PET-MAD proposed. Each semilocal functional has its own relaxations, and any other method is a single point on those of r²SCAN+rVV10. A film is a bulk cell, strained from its own composition's stress-free polar phase. The gap counts a defect's level. The nearest checks against measurements follow. The HSE06 gap, against a film of Hf0.5Zr0.5O2: 6% too high on 1 value (mark 10%). This met our marks."], "members": [{"member": "n = 0 (Zr32O64)", "r²SCAN+rVV10": 4.4, "r²SCAN": 4.4, "PBEsol": 3.87, "LDA": 3.9, "HSE06": 5.52}, {"member": "n = 1 (Zr30Ga2O63)", "r²SCAN+rVV10": 4.03, "r²SCAN": 4.05, "PBEsol": 3.58, "LDA": 3.6, "HSE06": 5.14}, {"member": "n = 2 (Zr28Ga4O62)", "note": "Its own record lists a doubt. The cell that is listed as the polar phase is strongly distorted, and lies 30% of the way to the tetragonal phase.", "r²SCAN+rVV10": 4.26, "r²SCAN": 4.28, "PBEsol": 3.75, "LDA": 3.77, "HSE06": 5.39}], "agreement": {"margin": 0.03, "all methods": {"on_each_member's_sign": {"agree": 3, "disagree": 0}, "on_each_pair's_order": {"agree": 3, "disagree": 0}}, "r²SCAN against r²SCAN+rVV10": {"on_each_member's_sign": {"agree": 3, "disagree": 0}, "on_each_pair's_order": {"agree": 3, "disagree": 0}, "mean_difference": 0.0133, "mean_absolute_difference_as_percent_of_the_mean_size": 0.3, "mean_absolute_difference_in_changes_between_members_as_percent_of_their_mean_size": 5.4}, "PBEsol against r²SCAN+rVV10": {"on_each_member's_sign": {"agree": 3, "disagree": 0}, "on_each_pair's_order": {"agree": 3, "disagree": 0}, "mean_difference": -0.497, "mean_absolute_difference_as_percent_of_the_mean_size": 11.7, "mean_absolute_difference_in_changes_between_members_as_percent_of_their_mean_size": 21.6}, "LDA against r²SCAN+rVV10": {"on_each_member's_sign": {"agree": 3, "disagree": 0}, "on_each_pair's_order": {"agree": 3, "disagree": 0}, "mean_difference": -0.473, "mean_absolute_difference_as_percent_of_the_mean_size": 11.2, "mean_absolute_difference_in_changes_between_members_as_percent_of_their_mean_size": 18.9}, "HSE06 against r²SCAN+rVV10": {"on_each_member's_sign": {"agree": 3, "disagree": 0}, "on_each_pair's_order": {"agree": 3, "disagree": 0}, "mean_difference": 1.12, "mean_absolute_difference_as_percent_of_the_mean_size": 26.5, "mean_absolute_difference_in_changes_between_members_as_percent_of_their_mean_size": 5.4}}}, {"quantity": "the barrier to uniform reversal across the cation planes, in meV per formula unit", "methods_and_checks": ["DFT, from structures that the learned potential PET-MAD proposed. Each semilocal functional has its own relaxations, and any other method is a single point on those of r²SCAN+rVV10. A film is a bulk cell, strained from its own composition's stress-free polar phase. A barrier is its top over the starting state, so it leaves out the larger climb from any lower structure on the way. Barriers have no measured values. The nearest checks against measurements follow, for r²SCAN+rVV10. The steepest slope of a uniform reversal's energy against its polarisation, on the route where it's least, against the coercive fields along c of (111) HfO2 films with Ce, Y or Zr: 7.7 times as large on 5 values (mark 50%). This missed our marks. Films switch by nuclei and moving walls."], "members": [{"member": "n = 0 (Zr32O64)", "r²SCAN+rVV10": 133.0, "r²SCAN": 145.4, "PBEsol": 138.3, "LDA": 137.2, "HSE06": 166.5}, {"member": "n = 1 (Zr30Ga2O63)", "r²SCAN+rVV10": 127.6, "r²SCAN": 140.5, "PBEsol": 128.6, "LDA": 125.9, "HSE06": 159.1}, {"member": "n = 2 (Zr28Ga4O62)", "note": "No value, as the reversed state relaxed to a structure nearer to the tetragonal phase."}], "agreement": {"margin": 2.0, "all methods": {"on_each_member's_sign": {"agree": 2, "disagree": 0}, "on_each_pair's_order": {"agree": 1, "disagree": 0}}, "r²SCAN against r²SCAN+rVV10": {"on_each_member's_sign": {"agree": 2, "disagree": 0}, "on_each_pair's_order": {"agree": 1, "disagree": 0}, "mean_difference": 12.7, "mean_absolute_difference_as_percent_of_the_mean_size": 9.7, "mean_absolute_difference_in_changes_between_members_as_percent_of_their_mean_size": 9.3}, "PBEsol against r²SCAN+rVV10": {"on_each_member's_sign": {"agree": 2, "disagree": 0}, "on_each_pair's_order": {"agree": 1, "disagree": 0}, "mean_difference": 3.15, "mean_absolute_difference_as_percent_of_the_mean_size": 2.4, "mean_absolute_difference_in_changes_between_members_as_percent_of_their_mean_size": 79.6}, "LDA against r²SCAN+rVV10": {"on_each_member's_sign": {"agree": 2, "disagree": 0}, "on_each_pair's_order": {"agree": 1, "disagree": 0}, "mean_difference": 1.25, "mean_absolute_difference_as_percent_of_the_mean_size": 2.3, "mean_absolute_difference_in_changes_between_members_as_percent_of_their_mean_size": 109.3}, "HSE06 against r²SCAN+rVV10": {"on_each_member's_sign": {"agree": 2, "disagree": 0}, "on_each_pair's_order": {"agree": 1, "disagree": 0}, "mean_absolute_difference_as_percent_of_the_mean_size": 24.9, "mean_absolute_difference_in_changes_between_members_as_percent_of_their_mean_size": 37.0}}}, {"quantity": "the barrier on the lowest free path found, in meV per formula unit", "methods_and_checks": ["DFT, from structures that the learned potential PET-MAD proposed. Each semilocal functional has its own relaxations, and any other method is a single point on those of r²SCAN+rVV10. A film is a bulk cell, strained from its own composition's stress-free polar phase. A barrier is its top over the starting state, so it leaves out the larger climb from any lower structure on the way. On a free path the rows of atoms needn't reverse in step, so its barrier depends on the cell's size. The main method is r²SCAN+rVV10. The other methods have only the saddle that is highest in the main one. Barriers have no measured values. The nearest checks against measurements follow, for r²SCAN+rVV10. The steepest slope of a uniform reversal's energy against its polarisation, on the route where it's least, against the coercive fields along c of (111) HfO2 films with Ce, Y or Zr: 7.7 times as large on 5 values (mark 50%). This missed our marks. Films switch by nuclei and moving walls."], "members": [{"member": "n = 0 (Zr32O64)", "r²SCAN+rVV10": 42.4, "r²SCAN": 41.0, "PBEsol": 41.7, "LDA": 39.4, "HSE06": 40.9}, {"member": "n = 1 (Zr30Ga2O63)", "note": "Not every route had a reversed state to search towards.", "r²SCAN+rVV10": 23.4, "r²SCAN": 21.3, "PBEsol": 23.8, "LDA": 25.8, "HSE06": 20.8}, {"member": "n = 2 (Zr28Ga4O62)", "note": "No value, for a reason that its own record gives."}], "agreement": {"margin": 2.0, "all methods": {"on_each_member's_sign": {"agree": 2, "disagree": 0}, "on_each_pair's_order": {"agree": 1, "disagree": 0}}, "r²SCAN against r²SCAN+rVV10": {"on_each_member's_sign": {"agree": 2, "disagree": 0}, "on_each_pair's_order": {"agree": 1, "disagree": 0}, "mean_difference": -1.75, "mean_absolute_difference_as_percent_of_the_mean_size": 5.3, "mean_absolute_difference_in_changes_between_members_as_percent_of_their_mean_size": 3.7}, "PBEsol against r²SCAN+rVV10": {"on_each_member's_sign": {"agree": 2, "disagree": 0}, "on_each_pair's_order": {"agree": 1, "disagree": 0}, "mean_difference": -0.15, "mean_absolute_difference_as_percent_of_the_mean_size": 1.7, "mean_absolute_difference_in_changes_between_members_as_percent_of_their_mean_size": 5.8}, "LDA against r²SCAN+rVV10": {"on_each_member's_sign": {"agree": 2, "disagree": 0}, "on_each_pair's_order": {"agree": 1, "disagree": 0}, "mean_difference": -0.3, "mean_absolute_difference_as_percent_of_the_mean_size": 8.2, "mean_absolute_difference_in_changes_between_members_as_percent_of_their_mean_size": 28.4}, "HSE06 against r²SCAN+rVV10": {"on_each_member's_sign": {"agree": 2, "disagree": 0}, "on_each_pair's_order": {"agree": 1, "disagree": 0}, "mean_difference": -2.05, "mean_absolute_difference_as_percent_of_the_mean_size": 6.2, "mean_absolute_difference_in_changes_between_members_as_percent_of_their_mean_size": 5.8}}}, {"quantity": "the polarisation that reverses across the cation planes, in μC/cm²", "methods_and_checks": ["DFT, from structures that the learned potential PET-MAD proposed. Each semilocal functional has its own relaxations, and any other method is a single point on those of r²SCAN+rVV10. A film is a bulk cell, strained from its own composition's stress-free polar phase. The nearest checks against measurements follow, for r²SCAN+rVV10. The polarisation by the tetragonal route, against spontaneous ones inferred from Y-doped HfO2 films: 12% off on 3 values (mark 20%). This met our marks. That polarisation, against √3 times the remanent one of (111) HfO2 films with Ce, Y or Zr: 2.1 times as large on 5 values (mark 20%); the changes are 46% off; 2 of 2 go the right way. This missed our marks. A remanent value counts only the part of a film that is polar and switches."], "members": [{"member": "n = 0 (Zr32O64)", "r²SCAN+rVV10": 66.4, "r²SCAN": 67.8, "PBEsol": 66.2, "LDA": 66.1}, {"member": "n = 1 (Zr30Ga2O63)", "r²SCAN+rVV10": 71.7, "r²SCAN": 73.1, "PBEsol": 70.8, "LDA": 71.2}, {"member": "n = 2 (Zr28Ga4O62)", "note": "No value, as the reversed state relaxed to a structure nearer to the tetragonal phase."}], "agreement": {"margin": 0.3, "all methods": {"on_each_member's_sign": {"agree": 2, "disagree": 0}, "on_each_pair's_order": {"agree": 1, "disagree": 0}}, "r²SCAN against r²SCAN+rVV10": {"on_each_member's_sign": {"agree": 2, "disagree": 0}, "on_each_pair's_order": {"agree": 1, "disagree": 0}, "mean_difference": 1.4, "mean_absolute_difference_as_percent_of_the_mean_size": 2.0, "mean_absolute_difference_in_changes_between_members_as_percent_of_their_mean_size": 0.0}, "PBEsol against r²SCAN+rVV10": {"on_each_member's_sign": {"agree": 2, "disagree": 0}, "on_each_pair's_order": {"agree": 1, "disagree": 0}, "mean_difference": -0.55, "mean_absolute_difference_as_percent_of_the_mean_size": 0.8, "mean_absolute_difference_in_changes_between_members_as_percent_of_their_mean_size": 13.2}, "LDA against r²SCAN+rVV10": {"on_each_member's_sign": {"agree": 2, "disagree": 0}, "on_each_pair's_order": {"agree": 1, "disagree": 0}, "mean_difference": -0.4, "mean_absolute_difference_as_percent_of_the_mean_size": 0.6, "mean_absolute_difference_in_changes_between_members_as_percent_of_their_mean_size": 3.8}}}]}